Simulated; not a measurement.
{"formula": "Rb5O2F", "space_group": "Cmcm", "property": "refractive index and optical absorption", "method": {"name": "r²SCAN+rVV10 by independent particles, moved to HSE06's gap, without excitons, local fields, phonons or spin–orbit coupling", "program": "dft", "known_error": "In our tests on 54 crystals with direct gaps over 1.2 eV, it missed the refractive index measured below the gap by 3% on average, while Abbe numbers were about a quarter too high, and absorption near the edge was often only half the measured."}, "notes": ["The onsets share the error of HSE06's gap. In our tests on 150 semiconductors to which it gave 1 to 4 eV, HSE06 missed the measured gap by 0.3 eV on average, and was up to about 1 eV too narrow in ionic ones."], "caution": "Some of these results are doubtful; see the notes after them.", "structure": {"cell": {"a": 5.277, "b": 13.943, "c": 13.545}, "sites": [["Rb", "4c", 0, 0.221, 0.25], ["Rb", "8f", 0, 0.0493, 0.613], ["Rb", "8f", 0, 0.3004, 0.5675], ["O", "8f", 0, 0.1366, 0.0638], ["F", "4c", 0, 0.8006, 0.25]], "relaxed_in": "r²SCAN+rVV10", "starting_structure": "a calculated one from the Alexandria database"}, "values": {"refractive_index_at_long_wavelengths": 1.71, "electronic_permittivity": 2.93, "refractive_index_at_589_nm": 1.85, "refractive_index_at_589_nm_by_polarisation": {"along a": 1.69, "along b": 1.91, "along c": 1.94}, "birefringence_at_long_wavelengths": 0.059, "birefringence_at_589_nm": 0.246, "abbe_number": null, "onset_of_direct_absorption_at_1_per_μm_eV": 1.56, "onset_above_band_gap_eV": 0.16, "onset_of_direct_absorption_at_10_per_μm_eV": 2.3, "direct_absorption_at_589_nm_per_μm": 8.9, "efficiency_of_an_ideal_solar_cell_0.5_μm_thick_by_direct_absorption_percent": 27.6}, "ground_state": {"method": "r²SCAN+rVV10", "program": "dft", "energy_above_hull_meV_per_atom": 82, "magnetic_order": "none"}, "notes_on_the_results": {"notes": ["Every transition is moved up by 0.92 eV, which makes the least direct gap 1.42 eV, as in HSE06. That is also its band gap, to within 0.02 eV.", "The transition across r²SCAN+rVV10's least direct gap, at Γ, is forbidden or nearly so: its Kane energy 2|p|²/m is under 0.01 eV. No transition at that point up to 3.0 eV higher has a mean Kane energy of 1 eV.", "Some polarisation reaches 1 per μm at 1.54 eV, and at 1.80 eV all of them do, a spread of 0.26 eV. By axis, it is first reached at 1.54 eV along a, 1.80 eV along b and 1.57 eV along c.", "Up to 8 eV, the mean ε₂, smoothed by 0.1 eV, has peaks of 1.5 at 2.2 eV, 1.1 at 4.5 eV, 0.95 at 5.4 eV and 1.3 at 6.6 eV.", "Light of 589 nm lies above the direct gap, so the index there is the real part of a complex one, which we haven't tested and which can change fast with the wavelength. The mean index doesn't rise from 656 nm to 486, where it is 1.95 and 1.63, so it has no Abbe number.", "Sunlight (AM1.5G) offers 32.8 mA/cm² above the band gap of 1.40 eV, of which a film 500 nm thick on a mirror, with no reflection at its front, absorbs 27.3. With only the radiative loss of a perfect absorber with that gap, a film's efficiency would be 27.6%. That is as uncertain as the absorption near the edge.", "The shift exceeds the gap that it corrects, so the strength of the absorption near the edge is uncertain.", "The remaining notes are on the crystal's structure and ground state.", "In r²SCAN+rVV10, a gap as narrow as this crystal's is often half the real one, or less."]}, "run_times": {"this_property": ["HSE06 single point with band energies (16 atoms, 30 k-points, bands at 4 k-points): 26 s on 32 vCPUs (Intel Xeon).", "r²SCAN+rVV10 single point with independent-particle optics (16 atoms, 80 k-points, 40-point k-mesh for the optics, 151 bands, k·p interpolation between the k-points): 46 s on 16 vCPUs (Intel Xeon).", "r²SCAN+rVV10 single point with independent-particle optics (16 atoms, 80 k-points, 1 k-point for the optics, 22 empty bands): 25 s on 16 vCPUs (Intel Xeon).", "Together these used 33 vCPU-minutes."]}}